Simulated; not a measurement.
{"formula": "ZnSeO3", "space_group": "Pbca", "property": "relaxed structure and ground state", "method": {"name": "revPBE+D3", "program": "dft", "in_general": "The crystal is relaxed with density functional theory in a plane-wave PAW code, using revPBE+D3, with spin. That is revPBE, a GGA functional, with the D3(BJ) correction for dispersion forces. DFT starts from a learned potential's guess (PET-MAD or PET-OMat) where that lies near the starting structure, and from the starting structure too where the guess goes far. A few collinear magnetic orders are tried wherever a moment survives, and the relaxation keeps the starting symmetry unless such an order lowers it. All this is at 0 K, for perfectly ordered crystals, without zero-point energy, spin–orbit coupling or a Hubbard U."}, "structure": {"cell": {"a": 6.249, "b": 12.133, "c": 7.108}, "sites": [["Zn", "8c", 0.1394, 0.0955, 0.1055], ["Se", "8c", 0.1133, 0.1453, 0.55], ["O", "8c", 0.0157, 0.591, 0.1499], ["O", "8c", 0.1525, 0.5684, 0.5432], ["O", "8c", 0.2057, 0.2328, 0.9582]], "relaxed_in": "revPBE+D3", "starting_structure": "a measured one from the Crystallography Open Database", "before_relaxation": {"space_group": "Pbca", "cell": {"a": 6.225, "b": 11.976, "c": 7.188}, "sites": [["Zn", "8c", 0.1352, 0.0957, 0.1074], ["Se", "8c", 0.1118, 0.1425, 0.5445], ["O", "8c", 0.0154, 0.5932, 0.1518], ["O", "8c", 0.1602, 0.5655, 0.5311], ["O", "8c", 0.202, 0.234, 0.9657]]}}, "values": {"volume_Å3_per_atom": 13.47, "density_g_per_cm3": 4.74, "formation_energy_eV_per_atom": -0.997, "band_gap_eV": 4.09, "least_direct_gap_eV": 4.13, "magnetic_order": "none"}, "measured": ["Measured at an unlisted temperature: a = 6.225 Å, b = 11.976 Å and c = 7.188 Å (Bensch and Günter, Zeitschrift für Kristallographie 174, 291, 1986; COD 9017370). The relaxed volume is 0.6% larger. In the measured cell, the relaxed fractional coordinates put every atom within 0.11 Å of its measured place."], "notes_on_the_results": {"notes": ["Relaxed ZnSeO₃: space group Pbca, 40 atoms in the primitive cell, 13.47 Å³ per atom, 4.74 g/cm³", "Neighbours: Zn has 5 O at 1.99 to 2.18 Å. Se has 3 O (1 at 1.72, 1 at 1.74 and 1 at 1.76 Å) [SeO₃ trigonal pyramid]. O1 has 1 Se at 1.76 Å and 2 Zn at 1.99 and 2.18 Å. O2 has 1 Se at 1.74 Å and 2 Zn at 2.04 and 2.13 Å. O3 has 1 Se at 1.72 Å and 1 Zn at 2.01 Å (Se–O–Zn 117°). The shortest Zn–Zn distance is 3.26 Å.", "Formation energy: −0.997 eV per atom, from hcp Zn (space group P6_3/mmc), trigonal Se (space group P3_121) and O₂ molecules.", "Magnetism: no moments survive from a start with parallel spins.", "Band gap (revPBE+D3): 4.09 eV, indirect, from a point near k = (0.22, 0, 0.33) to a point near k = (0, 0, 0.24). At their nearest, the two edges' k-points lie 0.24 Å⁻¹ apart. The least direct gap is 4.13 eV, at a point near k = (0, 0, 0.3). Here k is in the reciprocal axes of the conventional cell."]}, "run_times": {"this_calculation": ["The learned potential PET-MAD, first guess at the structure, which DFT may not use (40 atoms): 11 s on 4 vCPUs (Intel Xeon).", "revPBE+D3 single point (40 atoms, 18 k-points, spin-polarised): 59 s on 4 vCPUs (Intel Xeon).", "revPBE+D3 single point (40 atoms, 72 k-points): 17 s on 16 vCPUs (AMD EPYC).", "revPBE+D3 relaxation (40 atoms, 18 k-points, 6 steps): 15 s on 16 vCPUs (AMD EPYC).", "revPBE+D3 single point with band energies, 2 runs (40 atoms, 18 k-points): 21 s (bands at 32 k-points) and 24 s (bands at 60 k-points) on 16 vCPUs.", "revPBE+D3 single point with band energies (40 atoms, 18 k-points, bands at 12 k-points): 29 s on 4 vCPUs (Intel Xeon).", "s-dftd3, D3 dispersion energies at several volumes (40 atoms): 1 s on 4 vCPUs (Intel Xeon).", "Together these used 27 vCPU-minutes."]}}